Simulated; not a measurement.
{"formula": "KNaV2O6", "space_group": "C2/c", "property": "relaxed structure and formation energy", "method": {"name": "r²SCAN", "program": "dft", "known_error": "On oxides and halides in our tests, it missed measured formation enthalpies by 0.07 eV per atom and volumes by 1% on average. Its competing phases and elements may have used one too. Put on one zero, their energies agreed within 0.13 meV per atom in nine of ten, but about one magnetic run in fifty ended in another state."}, "notes": ["A learned potential took the relaxation's first steps, and DFT finished it. No distortion of lower symmetry was looked for, except any that an order of spins or orbitals brings, so the crystal may be unstable against one.", "The hull is built from a list of measured and predicted phases of these elements, in the same method. Most of those were relaxed by a learned potential and then loosely by DFT, which in a few left the potential's cell as it was.", "In our tests the cohesive energies of 22 transition metals missed by 0.4 eV per atom on average, and a compound carries its elements' errors in proportion.", "A label such as O1 counts that element's sites, in the structure's order.", "The formation energy is relative to bcc K, bcc Na, bcc V and O₂ molecules.", "Our list of phases has no other structure of this formula, so none was compared.", "In a chromate or an alkali metal's vanadate, the gap in r²SCAN can be too wide, as four were by 15 to 23% in our tests."], "structure": {"cell": {"a": 10.572, "b": 10.009, "c": 5.797, "beta": 104.45}, "sites": [["K", "4e", 0, 0.1962, 0.25], ["Na", "4e", 0, 0.5945, 0.25], ["V", "8f", 0.214, 0.0857, 0.7788], ["O", "8f", 0.1254, 0.4137, 0.1497], ["O", "8f", 0.153, 0.0148, 0.0161], ["O", "8f", 0.1562, 0.2367, 0.7154]], "relaxed_in": "r²SCAN", "before_relaxation": {"source": "a measured one from the Crystallography Open Database", "space_group": "C2/c", "cell": {"a": 10.581, "b": 10.089, "c": 5.815, "beta": 103.89}, "sites": [["K", "4e", 0, 0.192, 0.25], ["Na", "4e", 0, 0.5957, 0.25], ["V", "8f", 0.2142, 0.0854, 0.7788], ["O", "8f", 0.1252, 0.4126, 0.1522], ["O", "8f", 0.1539, 0.0148, 0.0177], ["O", "8f", 0.1558, 0.235, 0.7167]]}}, "values": {"formation_energy_eV_per_atom": -2.535, "energy_above_hull_meV_per_atom": 0, "cohesive_energy_eV_per_atom": 5.37, "band_gap_eV": 3.64, "gap_is_direct": true, "least_direct_gap_eV": 3.64, "density_g_per_cm3": 2.91, "volume_Å3_per_atom": 14.85, "magnetic_order": "none", "dimensions_of_bonding": 3, "is_polar": false, "nearest_neighbours_Å": {"V–O": 1.64, "Na–O": 2.37, "K–O": 2.69}, "neighbours": {"K": "8 O at 2.69 to 2.97 Å", "Na": "6 O (2 at 2.37, 2 at 2.40 and 2 at 2.41 Å) [NaO₆ octahedron, angles 82 to 100°]", "V": "4 O (2 at 1.64 and 2 at 1.80 Å) [VO₄ tetrahedron, uneven bonds]", "O1": "1 V at 1.64 Å, 2 Na at 2.37 and 2.40 Å and 1 K at 2.69 Å", "O2": "2 V at 1.80 Å (138° apart) and 2 K at 2.87 and 2.97 Å", "O3": "1 V at 1.64 Å, 1 Na at 2.41 Å and 1 K at 2.82 Å"}, "shortest_distances_of_other_pairs_Å": {"V–V": 3.37, "Na–Na": 3.46, "K–V": 3.5, "Na–V": 3.53, "K–Na": 3.58}, "lowest_mixture_of_other_formulas": [{"formula": "KVO3", "space_group": "Pbcm", "share_of_atoms": 0.5, "formation_energy_eV_per_atom": -2.543, "structure_is_from": "the Materials Project"}, {"formula": "NaVO3", "space_group": "C2/c", "share_of_atoms": 0.5, "formation_energy_eV_per_atom": -2.502, "structure_is_from": "the Materials Project"}], "energy_above_that_mixture_meV_per_atom": -13}, "measured": ["Measured at 296 K: a = 10.581 Å, b = 10.089 Å, c = 5.815 Å and β = 103.89° (Shan and Huang, Acta Crystallographica C, 1999; COD 2008659). The relaxed volume is 1.4% smaller. In the measured cell, the relaxed fractional coordinates put every atom within 0.05 Å of its measured place.", "Measured: volume 15.07 Å³/atom (296 K, diffraction)."], "notes_on_the_results": {"notes": ["Through its 6 O, Na shares edges with 2 Na, and corners with 6 V. Through its 4 O, V shares corners with 3 Na and 2 V (V–O–V 138°). That count leaves out K.", "The relaxed crystal is itself among the listed phases, one from the Materials Project, and the Materials Project or the COD lists a sample in its space group.", "No moments survive from a start with parallel spins.", "The band gap is direct, at Γ. The conduction bands are as low at a point near k = (0.67, 0, −0.33), to within 0.01 eV. Here k is in the reciprocal axes of the conventional cell."]}, "run_times": {"relaxation_and_ground_state": ["r²SCAN single point, 2 runs (20 atoms): 18 s (36 k-points, spin-polarised) and 32 s (144 k-points) on 4 vCPUs (Intel Xeon).", "r²SCAN relaxation (20 atoms, 36 k-points, 7 steps): 9 s on 16 vCPUs (Intel Xeon).", "r²SCAN single point with band energies (20 atoms, 36 k-points, bands at 91 k-points): 27 s on 4 vCPUs (Intel Xeon 6975P-C).", "r²SCAN single point with band energies (20 atoms, 36 k-points, bands at 25 k-points): 3 s on 16 vCPUs (AMD EPYC).", "Together these used 8.3 vCPU-minutes."]}}